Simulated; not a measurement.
{"formula": "LaAg6F12", "space_group": "R-3", "property": "band gap", "method": {"name": "HSE06, without phonons or spin–orbit coupling", "program": "dft", "known_error": "We have no test on such magnets, and in our tests on 44 magnetic insulators of 3d metals HSE06 missed the measured gap by 0.7 eV on average."}, "notes": ["Coordinates of k are in the reciprocal axes of the conventional cell.", "The remaining notes are on the crystal's structure and ground state.", "r²SCAN can choose the wrong magnetic order, or give one to a crystal that really has none."], "structure": {"cell": {"a": 10.339, "c": 9.754}, "sites": [["Ag", "18f", 0.0207, 0.2468, 0.6413], ["La", "3a", 0, 0, 0], ["F", "18f", 0.002, 0.2083, 0.3819], ["F", "18f", -0.0008, 0.8123, 0.1311]], "relaxed_in": "r²SCAN", "starting_structure": "a calculated one from the Alexandria database"}, "values": {"band_gap_eV": 0.4, "gap_type": "direct", "valence_top_at": "zone-boundary point k = (0.5, 0.5, 0)", "conduction_bottom_at": "zone-boundary point k = (0.5, 0.5, 0)", "least_direct_gap_eV": 0.4, "sizes_of_the_largest_moments_within_atomic_spheres_μB": {"Ag": 0.33, "F": 0.13}}, "ground_state": {"method": "r²SCAN", "program": "dft", "energy_above_hull_meV_per_atom": 79, "band_gap_eV": 0.15, "magnetic_order": "ferromagnetic"}, "notes_on_the_results": {"notes": ["Both edges belong to the minority spin."]}, "run_times": {"this_property": ["HSE06 single point with band energies, 3 runs (19 atoms, 3×3×3 k-mesh, spin-polarised): from 71 s (bands at 9 k-points) to 98 s (bands at 3 k-points) on 16 vCPUs (Intel Xeon), summing to 4.0 min.", "PBEsol+U single point, 2 runs (19 atoms, 3×3×3 k-mesh, spin-polarised): 10 to 11 s each on 4 vCPUs (Intel Xeon).", "PBEsol+U search for the lowest filling of the orbitals (19 atoms, 3×3×3 k-mesh, spin-polarised, light settings): 64 s on 4 vCPUs (Intel Xeon).", "Together these used 70 vCPU-minutes."]}}